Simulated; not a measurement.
{"formula": "Mn3As", "space_group": "Cmcm", "property": "vacancy", "of": {"defect": "Mn vacancy", "site": ["Mn", "4c", 0, 0.8148, 0.25], "charge": 0}, "method": {"name": "r²SCAN supercell, relaxed in a fixed cell", "program": "dft", "known_error": "In 25 pure metals the vacancy's energy was 0.3 eV from the measured one on average and up to 1.1 eV off; no alloy or metallic compound was checked, and of magnetic compounds only two oxides, whose O vacancies were 0.3 and 0.9 eV too high."}, "notes": ["It is in an antiferromagnetic supercell of 72 atoms that repeats every 10.1 Å.", "In the compound the chemical potential of Mn is at most its element's, and wherever it is lower, the vacancy costs less by as much.", "An element's sites are numbered in the order in which the structure lists them.", "The remaining notes are on the crystal's structure and ground state.", "r²SCAN can give a metal moments that are too large, or that the real one lacks, and can choose the wrong order.", "r²SCAN's large moments on Mn made several metals' volumes over 5% too large in our tests."], "values": {"formation_energy_with_its_atom_put_in_its_element_eV": 0.64, "the_same_with_no_atom_moved_eV": 0.69, "element_as": "antiferromagnetic δ-Mn (space group Im-3m, lower in r²SCAN than its usual form)", "change_of_net_moment_muB": 6.8}, "structure": {"cell": {"a": 3.846, "b": 16.517, "c": 3.85}, "sites": [["Mn", "4c", 0, 0.0562, 0.25], ["Mn", "4c", 0, 0.4448, 0.25], ["Mn", "4c", 0, 0.8148, 0.25], ["As", "4c", 0, 0.6613, 0.25]], "relaxed_in": "r²SCAN", "starting_structure": "a calculated one from the Materials Project"}, "ground_state": {"method": "r²SCAN", "program": "dft", "energy_above_hull_meV_per_atom": 0, "magnetic_order": "antiferromagnetic"}, "notes_on_the_results": {"notes": ["Of the sites that DFT relaxed, the cheapest is Mn3.", "Relaxing moves the nearest atoms: 5 As by 0.01 Å inwards on average; 4 Mn by under 0.01 Å.", "A learned potential (PET-OMat) gave DFT its first guess, and found no other low minimum by pushing the atoms around this vacancy. Further sites were relaxed only with that potential, which puts Mn2 and Mn1 higher, though it can misrank them."]}, "run_times": {"this_property": ["The learned potential PET-OMat, relaxations of a supercell with a vacancy (71 atoms, 3 defect positions): 38 s on 16 vCPUs (Intel Xeon).", "r²SCAN relaxation in a fixed cell, 2 runs (16 k-points, spin-polarised): 2.3 min (72 atoms, 4 steps) and 3.3 min (71 atoms, 5 steps) on 16 vCPUs (AMD EPYC).", "r²SCAN single point (8 atoms, 1,152 k-points, spin-polarised): 78 s on 16 vCPUs (AMD EPYC).", "r²SCAN single point (8 atoms, 144 k-points, spin-polarised): 24 s on 4 vCPUs (AMD EPYC 9R45).", "r²SCAN single point, 2 runs (71 atoms, spin-polarised): 1.9 min (16 k-points) and 7.5 min (128 k-points) on 16 vCPUs (AMD EPYC).", "Together these used 4.5 vCPU-hours.", "Its runs, timed or not, include those on the perfect crystal, but not any shared ones behind its element's energy."]}}